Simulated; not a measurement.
{"material": "amorphous SiO₂/largely crystalline HfO₂ with an oxide layer of 75% Lu and 25% Zr", "family": "dipole layers between amorphous silica and largely crystalline hafnia", "design": {"dopant": "Lu", "codopant": "Zr", "share": 25}, "added_cations_1e14_per_cm2": {"Lu": 5.44, "Zr": 1.81}, "method": "Learned potentials made this structure. NEP89 quenched the two films, and PET-MAD relaxed them, and then, with every mass set to 25 u, melted the middle of the stack at 5000 K, held it at 3200 K for 4.5 ps, cooled it to 1400 K in 9 ps and then to 100 K, and relaxed it. r²SCAN at 500 eV (PAW, Γ point, dipole correction) then relaxed it for up to 12 steps, towards 0.12 eV/Å. Atoms tagged 0 stayed where the potentials put them, and those tagged 2 moved as one body. The undoped stacks' and crystalline oxides' values were calculated beforehand in the DFT code, with the same PAW files. A threshold shift is the vacuum step of a blank, which is the same stack with a layer of HfO₂, less this stack's.", "check_against_measurements": "This method missed its check: for six elements, differences between mean shifts were 0.32 V off, where 0.25 was allowed and predicting no change gives 0.44. That supports a large change's direction, and not its size. The other quantities are unchecked. No measured shift was compared for Lu. No measured shift was compared for Zr.", "limits": "There is no silicon channel, gate metal or fixed charge, and the layer was put at the interface by hand. The potentials have no explicit long-range electrostatics. PET-MAD's energies favour large dipoles more than r²SCAN's do, so it probably exaggerates differences between layers. The slab's free faces can set its gap. The melt's height is fixed by an assumed volume for each oxide, which the added thickness mostly repeats.", "note": "This is one small glass. Its step scatters from glass to glass by 0.6 to 1.2 V, depending on the layer, so only the mean of many is a prediction. A state's shares are as the DFT code divides it among the atoms, and another division would give other shares.", "zero_of_the_shifts": "The blank only adds HfO₂ to HfO₂, which should shift nothing, yet its vacuum step lies 0.26 ± 0.05 V from that of the stack with no layer, for an unknown cause. So the zero of these shifts is unsure by about that much, and those from the blank were mostly more negative than the measured ones. This layer's mean shift is negative from the blank and positive from the stack with no layer, so the calculation doesn't show which way it moves a threshold.", "threshold_shift_of_all_cells_V": {"mean": -0.255, "standard_error": 0.071, "cells": 127, "mean_from_the_stack_with_no_layer": 0.009}, "r2SCAN": {"vacuum_step_hafnia_less_silica_eV": -1.553, "slab_gap_eV": 4.165, "highest_filled_state_shares": {"O": 0.89, "Si": 0.0, "Hf": 0.01, "Lu": 0.08, "Zr": 0.0}, "lowest_empty_state_shares": {"O": 0.4, "Si": 0.0, "Hf": 0.6, "Lu": 0.0, "Zr": 0.0}, "threshold_shift_V": 0.13, "largest_force_left_eV_per_angstrom": 0.112, "dopants": {"Lu": {"effective_coordination_number": 5.07, "oxygen_bond_angstrom": 2.179, "share_of_its_oxygens_on_Si": 0.56, "share_of_its_oxygens_on_Hf": 0.48}, "Zr": {"effective_coordination_number": 5.16, "oxygen_bond_angstrom": 2.084, "share_of_its_oxygens_on_Si": 0.1, "share_of_its_oxygens_on_Hf": 0.7}}, "Si_O_Si_bridges": 40, "oxygens_on_one_Si": 16, "O_O_bonds": 0}, "structure_from_the_learned_potentials": {"cell_angstrom": [10.5, 10.5, 29.0], "elements": "O O Si O O O O O O Si Si O Si Si Si O O O Si O O O Si O O O Si Si O O Si O O O Si O Si O O Si O O O O O Si O Si O Si Si O O Si Si Si O O O O O Si O O O O Si Si O O O O Hf Hf O Hf O O Hf O Hf O O Hf Hf O Hf O Hf O O O O O O Hf O O O O O Hf O Hf O O Hf Hf O O Hf O O O O O O O O O Hf O O O O Hf O O Hf Hf Hf O O Hf O Hf Hf O O O O O Hf O O O O O Lu Lu O O Zr O Lu Lu O Lu O Lu O Zr O O O", "tags": "100001000111110101000100000111101001000111011101100111001001000100101010111212121111222121222211111122111121212122212122121122121111222222221122111111111111111111111", "positions_angstrom": [[5.289, 4.477, 10.264], [2.27, 1.735, 8.451], [4.449, 5.534, 6.254], [8.019, 7.15, 5.261], [8.524, 3.012, 6.486], [0.559, 7.412, 10.604], [5.318, 6.712, 5.513], [0.569, 9.319, 8.701], [6.514, 10.289, 7.751], [2.848, 0.736, 9.618], [2.512, 5.428, 12.421], [5.831, 8.542, 9.75], [1.027, 0.38, 14.665], [0.524, 0.985, 11.661], [6.81, 8.898, 8.569], [8.78, 4.484, 13.844], [5.598, 1.404, 5.888], [8.328, 9.07, 9.197], [6.651, 0.181, 6.153], [6.735, 7.722, 7.459], [9.37, 0.597, 7.905], [4.657, 9.389, 11.818], [8.494, 4.187, 7.598], [1.124, 5.967, 8.377], [9.398, 8.479, 6.952], [2.342, 7.92, 7.23], [1.857, 1.486, 6.863], [9.74, 3.563, 10.275], [4.212, 1.175, 10.312], [2.02, 6.82, 13.123], [7.971, 3.602, 12.794], [7.057, 4.287, 8.299], [4.171, 5.213, 12.797], [2.818, 5.676, 6.16], [5.484, 4.293, 8.643], [1.91, 4.088, 13.003], [4.62, 2.615, 6.386], [8.17, 0.663, 5.716], [8.886, 5.684, 7.182], [5.848, 8.363, 11.357], [5.715, 6.761, 11.606], [7.224, 8.772, 12.072], [1.88, 10.378, 6.632], [7.771, 9.998, 14.47], [8.401, 3.616, 11.206], [1.08, 6.035, 10.02], [4.791, 5.529, 7.849], [5.428, 2.642, 16.31], [6.456, 4.343, 12.711], [1.972, 9.331, 7.865], [1.638, 6.504, 6.91], [0.091, 4.871, 10.572], [0.998, 1.317, 13.198], [5.449, 5.178, 11.72], [9.27, 1.555, 6.582], [6.573, 7.714, 5.839], [2.493, 5.634, 10.788], [0.367, 1.914, 6.304], [4.869, 4.063, 5.654], [4.211, 1.282, 12.917], [4.868, 2.918, 7.988], [9.285, 6.987, 6.3], [3.149, 9.836, 8.857], [8.005, 2.052, 13.406], [9.59, 3.572, 8.626], [6.321, 9.27, 5.367], [4.869, 0.547, 11.683], [9.541, 9.507, 8.208], [1.79, 0.433, 10.831], [3.066, 2.214, 6.066], [10.461, 2.205, 10.789], [0.346, 6.641, 5.908], [4.969, 4.356, 19.54], [8.222, 4.32, 19.724], [10.077, 0.528, 20.086], [3.095, 0.774, 22.202], [6.565, 10.484, 19.967], [8.345, 9.866, 21.723], [4.666, 9.684, 19.641], [6.594, 7.461, 23.736], [10.26, 1.911, 18.081], [9.244, 7.618, 13.605], [8.306, 5.44, 18.034], [7.942, 0.059, 12.562], [10.094, 6.022, 22.213], [3.091, 4.648, 23.686], [8.348, 3.357, 23.309], [8.102, 7.929, 19.018], [4.846, 8.609, 23.307], [6.708, 3.607, 16.018], [1.346, 7.138, 21.921], [4.843, 1.892, 21.916], [4.845, 7.14, 21.918], [3.093, 9.898, 23.67], [3.462, 6.232, 15.896], [8.423, 9.902, 19.44], [10.119, 5.786, 20.056], [6.866, 6.35, 15.725], [10.417, 8.736, 18.892], [6.918, 8.735, 16.785], [10.093, 7.46, 23.736], [3.095, 6.021, 22.213], [3.098, 0.576, 20.125], [1.456, 4.565, 19.528], [1.393, 0.633, 18.132], [5.904, 1.111, 16.027], [6.594, 6.024, 22.21], [3.051, 1.861, 18.421], [10.099, 2.207, 23.729], [6.458, 0.804, 11.525], [8.345, 8.612, 23.308], [2.872, 8.5, 19.484], [8.35, 4.616, 21.73], [1.349, 1.892, 21.911], [1.34, 9.863, 21.722], [4.342, 3.264, 15.256], [6.597, 9.904, 23.679], [5.149, 8.119, 18.46], [4.85, 9.864, 21.724], [10.1, 4.65, 23.687], [1.378, 9.81, 19.637], [3.095, 2.204, 23.736], [9.95, 3.262, 19.521], [5.027, 5.628, 17.893], [4.84, 4.614, 21.73], [4.844, 3.357, 23.311], [9.377, 2.95, 16.627], [6.595, 4.65, 23.681], [3.315, 6.966, 17.928], [6.72, 6.915, 17.919], [9.924, 6.929, 18.321], [4.37, 0.271, 18.009], [8.343, 7.141, 21.919], [10.097, 0.772, 22.203], [6.595, 2.21, 23.732], [1.345, 8.607, 23.307], [6.595, 0.775, 22.204], [3.097, 7.458, 23.739], [10.094, 9.902, 23.678], [8.346, 1.892, 21.916], [4.892, 8.717, 14.7], [6.635, 3.219, 19.635], [1.348, 3.356, 23.309], [1.345, 4.612, 21.728], [10.142, 0.518, 15.43], [6.567, 5.805, 20.033], [8.631, 0.618, 17.854], [9.373, 7.082, 16.369], [8.568, 4.78, 15.875], [2.898, 2.462, 13.896], [1.34, 6.135, 18.091], [9.897, 10.31, 11.889], [5.142, 9.608, 16.405], [3.199, 3.253, 19.861], [8.198, 1.32, 15.673], [5.097, 5.251, 15.068], [1.514, 3.195, 17.988], [0.359, 8.188, 12.496], [3.201, 8.642, 16.774], [2.944, 8.002, 14.752], [2.265, 1.101, 15.4], [8.077, 8.004, 15.051], [4.705, 2.912, 17.759], [3.172, 5.762, 19.906], [1.35, 9.367, 14.124]]}, "structure_after_r2SCAN": {"cell_angstrom": [10.5, 10.5, 29.0], "elements": "O O Si O O O O O O Si Si O Si Si Si O O O Si O O O Si O O O Si Si O O Si O O O Si O Si O O Si O O O O O Si O Si O Si Si O O Si Si Si O O O O O Si O O O O Si Si O O O O Hf Hf O Hf O O Hf O Hf O O Hf Hf O Hf O Hf O O O O O O Hf O O O O O Hf O Hf O O Hf Hf O O Hf O O O O O O O O O Hf O O O O Hf O O Hf Hf Hf O O Hf O Hf Hf O O O O O Hf O O O O O Lu Lu O O Zr O Lu Lu O Lu O Lu O Zr O O O", "tags": "100001000111110101000100000111101001000111011101100111001001000100101010111212121111222121222211111122111121212122212122121122121111222222221122111111111111111111111", "positions_angstrom": [[5.285, 4.538, 10.237], [2.27, 1.735, 8.451], [4.449, 5.534, 6.254], [8.019, 7.15, 5.261], [8.524, 3.012, 6.486], [0.745, 7.574, 10.533], [5.318, 6.712, 5.513], [0.569, 9.319, 8.701], [6.514, 10.289, 7.751], [2.891, 0.753, 9.584], [2.505, 5.6, 12.395], [5.867, 8.573, 9.803], [1.426, 0.679, 14.589], [0.677, 1.26, 11.643], [6.81, 8.898, 8.569], [8.94, 4.667, 13.429], [5.598, 1.404, 5.888], [8.33, 9.072, 9.2], [6.651, 0.181, 6.153], [6.735, 7.722, 7.459], [9.37, 0.597, 7.905], [4.679, 9.472, 11.89], [8.494, 4.187, 7.598], [1.124, 5.967, 8.377], [9.398, 8.479, 6.952], [2.342, 7.92, 7.23], [1.857, 1.486, 6.863], [9.752, 3.714, 10.233], [4.284, 1.184, 10.211], [2.336, 7.146, 12.88], [8.008, 3.717, 12.583], [7.057, 4.287, 8.299], [4.118, 5.09, 12.662], [2.818, 5.676, 6.16], [5.484, 4.293, 8.643], [1.753, 4.477, 13.213], [4.62, 2.615, 6.386], [8.17, 0.663, 5.716], [8.886, 5.684, 7.182], [5.888, 8.434, 11.416], [5.627, 6.847, 11.709], [7.27, 8.835, 12.139], [1.88, 10.378, 6.632], [8.149, 10.263, 14.275], [8.33, 3.59, 10.989], [1.044, 6.122, 10.0], [4.791, 5.529, 7.849], [5.847, 2.812, 15.962], [6.505, 4.458, 12.622], [1.972, 9.331, 7.865], [1.638, 6.504, 6.91], [-0.154, 5.159, 10.513], [1.205, 1.613, 13.147], [5.429, 5.232, 11.679], [9.27, 1.555, 6.582], [6.573, 7.714, 5.839], [2.385, 5.542, 10.76], [0.367, 1.914, 6.304], [4.869, 4.063, 5.654], [4.269, 1.459, 12.795], [4.868, 2.918, 7.988], [9.285, 6.987, 6.3], [3.149, 9.836, 8.857], [8.106, 2.183, 13.183], [9.59, 3.572, 8.626], [6.321, 9.27, 5.367], [4.918, 0.645, 11.615], [9.541, 9.507, 8.208], [1.863, 0.523, 10.831], [3.066, 2.214, 6.066], [10.706, 2.54, 10.817], [0.346, 6.641, 5.908], [5.322, 4.539, 19.084], [8.652, 4.45, 19.267], [10.441, 0.669, 19.64], [3.46, 0.959, 21.732], [6.922, 10.651, 19.519], [8.71, 10.051, 21.253], [5.008, 9.869, 19.208], [6.959, 7.646, 23.266], [10.68, 2.09, 17.513], [9.544, 7.929, 13.326], [8.694, 5.61, 17.634], [8.068, 0.201, 12.37], [10.46, 6.206, 21.743], [3.456, 4.832, 23.216], [8.713, 3.542, 22.839], [8.529, 8.082, 18.693], [5.211, 8.794, 22.837], [7.185, 3.69, 15.731], [1.711, 7.323, 21.45], [5.208, 2.077, 21.446], [5.21, 7.325, 21.448], [3.458, 10.083, 23.2], [3.687, 6.572, 15.444], [8.778, 10.106, 18.961], [10.501, 5.966, 19.592], [7.214, 6.499, 15.466], [10.784, 8.996, 18.266], [7.453, 8.955, 16.539], [10.458, 7.645, 23.266], [3.46, 6.206, 21.743], [3.452, 0.754, 19.669], [1.814, 4.765, 19.044], [1.793, 0.824, 17.71], [6.266, 1.279, 15.639], [6.959, 6.209, 21.74], [3.422, 2.051, 17.961], [10.464, 2.392, 23.259], [6.5, 0.826, 11.391], [8.71, 8.796, 22.838], [3.213, 8.7, 18.966], [8.715, 4.801, 21.26], [1.714, 2.076, 21.441], [1.705, 10.048, 21.252], [4.746, 3.481, 14.97], [6.962, 10.088, 23.209], [5.536, 8.328, 18.002], [5.215, 10.049, 21.254], [10.465, 4.835, 23.217], [1.704, 10.002, 19.17], [3.46, 2.389, 23.266], [10.356, 3.417, 19.038], [5.337, 5.811, 17.35], [5.206, 4.799, 21.26], [5.209, 3.542, 22.841], [9.83, 3.252, 16.155], [6.96, 4.835, 23.211], [3.649, 7.22, 17.456], [7.134, 7.078, 17.607], [10.288, 7.153, 17.834], [4.789, 0.483, 17.608], [8.708, 7.325, 21.448], [10.462, 0.957, 21.733], [6.96, 2.395, 23.262], [1.71, 8.792, 22.837], [6.96, 0.96, 21.734], [3.462, 7.643, 23.269], [10.459, 10.086, 23.208], [8.711, 2.076, 21.446], [5.693, 8.661, 14.462], [7.004, 3.438, 19.257], [1.713, 3.541, 22.839], [1.71, 4.797, 21.258], [10.595, 0.814, 15.465], [6.882, 6.024, 19.54], [8.9, 0.986, 17.505], [9.649, 7.252, 15.943], [9.006, 5.064, 15.453], [3.11, 2.897, 13.732], [1.715, 6.358, 17.64], [10.028, 10.606, 11.788], [5.663, 9.792, 16.113], [3.549, 3.447, 19.412], [8.523, 1.632, 15.381], [5.393, 5.506, 15.012], [1.916, 3.414, 17.508], [0.684, 8.552, 12.334], [3.714, 8.956, 16.27], [3.539, 8.375, 14.238], [2.657, 1.491, 15.26], [8.164, 8.219, 14.622], [5.133, 3.085, 17.407], [3.56, 5.966, 19.431], [1.784, 9.704, 13.975]]}, "run_times": ["melt and quench of 2 cells with the learned potential PET-MAD, 64 runs (165 atoms): 2,137 to 4,841 s each on 4 vCPUs (AMD EPYC, Intel Xeon).", "r²SCAN relaxation, 127 runs (165 atoms): 140 to 736 s each on 16 vCPUs (AMD EPYC, Intel Xeon).", "HSE06 single point, 4 runs (165 atoms): 404 to 910 s each on 16 vCPUs (AMD EPYC, Intel Xeon)."]}